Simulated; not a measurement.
{"formula": "Mg2Cr3TiS8", "space_group": "R-3m", "property": "lattice thermal conductivity", "of": {"temperature_K": 600}, "method": {"name": "the phonons' Boltzmann equation with three-phonon, four-phonon and isotope scattering but none by spins, and wave-like tunnelling between branches, on forces from r²SCAN", "program": "The DFT code, phono3py 4.13 and FourPhonon 1.3, with our own scripts for the force constants", "known_error": "In our test of r²SCAN near 300 K on 44 crystals that are bonded in three dimensions, it lay typically 13% above single crystals' measured values and 50% above polycrystals', and one in ten was off by a factor of 2. None of those was a metal or a magnet, or held hydrogen."}, "notes": ["The crystal is taken as perfectly ordered, and any mixing of its elements on one kind of site, as in a solid solution, would usually lower the conductivity, and greatly if their masses differ widely.", "The conductivity is a mean over directions, for the perfect lattice as it is at 0 K, whether or not that survives to this temperature.", "The force constants were fitted to the forces in 86 randomly displaced supercells, with Born charges found by perturbation theory with PBEsol+U, on the crystal as relaxed in that, with a U of 2.8 eV on Cr and 4 eV on Ti.", "The forces are those of the ferromagnetic state that was calculated, at 0 K. Heat that the spins carry is left out, and so is their scattering of phonons. That scattering would lower the lattice's part, above all where the spins are disordered. In our test at 300 K, MnF₂, MnO and MnTe, and NiO and Fe₂O₃ with a U, came out at 0.7 to 1.4 times their measured conductivities, but Cr₂O₃ at 3.4 times.", "The strongest bonds set the cubic forces' share, which says little of a loosely held atom.", "The carriers' medians are weighted by the heat that each mode carries, and that of the free path needn't be the product of the other two. These medians follow whichever modes still carry the heat, so more scattering can raise them.", "Branches are counted from the lowest at each wavevector.", "The phonons' mesh has 729 wavevectors, and a listed mode's share of the heat is that of all its equivalent wavevectors together. The modes nearest Γ also stand for the longer waves that the mesh misses, so their shares, and those of the lowest frequencies, depend on the mesh.", "Tunnelling between branches is in the conductivity, and is left out of the shares of the heat and of the medians.", "An element's sites are numbered in the order in which the structure lists them.", "The heat capacity and the diffusivity too are the vibrations' alone.", "Wavevectors q are in the reciprocal axes of the conventional cell.", "The remaining notes are on the crystal's structure and ground state.", "r²SCAN can choose the wrong magnetic order, or give one to a crystal that really has none."], "caution": "The crystal's structure or ground state is in some doubt; see the notes after the results.", "structure": {"cell": {"a": 7.256, "c": 17.653}, "sites": [["Mg", "6c", 0, 0, 0.3759], ["Cr", "9d", 0.5, 0, 0.5], ["Ti", "3a", 0, 0, 0], ["S", "6c", 0, 0, 0.2376], ["S", "18h", 0.1523, 0.8477, 0.0893]], "relaxed_in": "r²SCAN", "starting_structure": "a calculated one from the Materials Project"}, "values": {"conductivity_W_per_m_K": 6.1, "conductivity_by_axis_W_per_m_K": {"a": 6.2, "b": 6.2, "c": 6.0}, "isotopically_pure_conductivity_W_per_m_K": 6.1, "conductivity_in_100_nm_grains_W_per_m_K": 3.8, "conductivity_by_axis_within_one_100_nm_grain_W_per_m_K": {"a": 3.9, "b": 3.9, "c": 3.6}, "frequency_below_which_heat_is_carried_in_100_nm_grains_cm-1": {"50%": 74, "90%": 192}, "percent_of_heat_by_the_lowest_three_branches_in_100_nm_grains": 73, "lattice_thermal_diffusivity_mm2_per_s": 2.9, "isochoric_heat_capacity_MJ_per_m3_K": 2.09, "heat_carriers": {"median_free_path_nm": 53, "median_speed_km_per_s": 3.4, "median_lifetime_ps": 14, "percent_of_heat_capacity_that_carries_half_the_heat": 0.71}, "frequency_below_which_heat_is_carried_cm-1": {"50%": 58, "90%": 149}, "percent_of_heat_by_frequency_cm-1": {"0 to 25": 7, "25 to 50": 32, "50 to 75": 28, "75 to 100": 15, "100 to 125": 5, "125 to 150": 3, "150 to 175": 2, "175 to 200": 2, "200 to 225": 1, "over 225": 4}, "percent_of_heat_by_branch": {"1": 21, "2": 33, "3": 30, "4": 1, "5": 2, "6": 1, "7 to 42": 12}, "modes_that_carry_the_most_heat": [{"branch": 3, "at": "q = (1/9, 0, 0)", "equivalent_wavevectors": 6, "frequency_cm-1": 39, "speed_km_per_s": 6.6, "lifetime_ps": 53, "percent_of_heat": 8.5}, {"branch": 2, "at": "q = (1/9, 0, 0)", "equivalent_wavevectors": 6, "frequency_cm-1": 20, "speed_km_per_s": 3.5, "lifetime_ps": 75, "percent_of_heat": 3.5}, {"branch": 3, "at": "q = (0, 0, 1/3)", "equivalent_wavevectors": 2, "frequency_cm-1": 43, "speed_km_per_s": 6.7, "lifetime_ps": 46, "percent_of_heat": 3.2}, {"branch": 2, "at": "q = (1/9, 0, 1/3)", "equivalent_wavevectors": 6, "frequency_cm-1": 32, "speed_km_per_s": 3.7, "lifetime_ps": 61, "percent_of_heat": 3.0}, {"branch": 3, "at": "q = (0, 1/9, 1/3)", "equivalent_wavevectors": 6, "frequency_cm-1": 52, "speed_km_per_s": 5.9, "lifetime_ps": 21, "percent_of_heat": 2.6}, {"branch": 2, "at": "q = (0, 1/9, 1/3)", "equivalent_wavevectors": 6, "frequency_cm-1": 31, "speed_km_per_s": 3.8, "lifetime_ps": 51, "percent_of_heat": 2.6}, {"branch": 3, "at": "q = (1/9, 0, 1/3)", "equivalent_wavevectors": 6, "frequency_cm-1": 55, "speed_km_per_s": 6.1, "lifetime_ps": 19, "percent_of_heat": 2.5}, {"branch": 3, "at": "q = (1/9, 1/9, 1/3)", "equivalent_wavevectors": 12, "frequency_cm-1": 74, "speed_km_per_s": 5.8, "lifetime_ps": 11, "percent_of_heat": 2.0}], "heat_capacity_weighted_anharmonic_linewidth_percent_of_frequency": 1.7, "cubic_forces_at_classical_thermal_displacements_percent_of_harmonic": 25, "four_phonon_percent_of_heat_carrying_phonons_scattering": 8, "tunnelling_percent_of_conductivity": 6}, "ground_state": {"method": "r²SCAN", "program": "dft", "energy_above_hull_meV_per_atom": 27, "magnetic_order": "ferromagnetic"}, "notes_on_the_results": {"notes": ["The conductivity would be 9% higher without four-phonon scattering, and unchanged in the relaxation-time approximation.", "Our own correction for the longest sound waves, which phono3py's mesh samples poorly, gives 12% of the conductivity.", "The grains' walls are taken to scatter every phonon. The conductivity in grains includes 0.35 W/(m K) of tunnelling, which was calculated again with the walls' scattering added to the modes' widths. The values by axis within one grain include tunnelling.", "Tunnelling isn't calculated again for the mean values without four-phonon scattering and with one isotope of each element, but is held at 0.35 W/(m K).", "By the fitted force constants, the lowest optical mode at Γ is 124 cm⁻¹, with 39% of its kinetic energy on S (25% on S2 and 15% on S1), 33% on Ti and 27% on Cr; and the lowest mode of the waves that double the cell, at q = (0, 0, 3/2), is 60 cm⁻¹, moving the atoms mostly perpendicular to c, with 54% of its kinetic energy on S (37% on S2 and 17% on S1) and 43% on Cr. A mode can be low because its atoms are heavy, so these shares needn't show which atom is held most loosely. But a separate calculation by frozen waves gave 26 cm⁻¹ for the lowest mode of the waves that double the cell. So at least one of the two calculations is off there, and the conductivity may be too.", "A separate calculation of its harmonic spectrum, by frozen waves, found no imaginary mode at its own wavevectors.", "The remaining notes are on the crystal's structure and ground state.", "Without a U, the gap in r²SCAN of a compound with moments on an open d shell can be several times too narrow."]}, "run_times": {"this_property": ["Drawing of randomly displaced supercells: 2 s on 4 vCPUs (AMD EPYC).", "r²SCAN single point, 90 runs (spin-polarised): from 41 s (42 atoms, 24 k-points) to 4.8 min (70 atoms, 40 k-points) on 16 vCPUs (AMD EPYC), summing to 2.7 h.", "PBEsol+U single point, 5 runs (14 atoms, spin-polarised): from 6 s (3×3×3 k-mesh, light settings) to 19 s (5×5×5 k-mesh) on 4 vCPUs (AMD EPYC), summing to 54 s.", "PBEsol+U search for the lowest filling of the orbitals, 2 runs (14 atoms, 2×2×2 k-mesh, spin-polarised, light settings): 4 to 30 s each on 4 vCPUs (AMD EPYC).", "PBEsol+U relaxation (14 atoms, 50 k-points, spin-polarised, 5 steps): 24 s on 4 vCPUs (AMD EPYC).", "PBEsol+U single point with band energies (14 atoms, 5×5×5 k-mesh, bands at 34 k-points, spin-polarised): 10 s on 16 vCPUs (AMD EPYC).", "PBEsol+U single point with band energies, 2 runs (14 atoms, 5×5×5 k-mesh, spin-polarised): 18 s (bands at 16 k-points) and 26 s (bands at 15 k-points) on 4 vCPUs (AMD EPYC).", "PBEsol+U DFPT permittivity and Born charges with their ground state (14 atoms, 108 k-points, further k-points of its own for the field's response, spin-polarised): 1.9 min on 16 vCPUs (AMD EPYC).", "phono3py and FourPhonon, phonon Boltzmann transport with three-phonon scattering and randomly sampled four-phonon processes, after a fit of force constants to given forces (14 atoms, 729 three-phonon q-points): 5.7 min on 16 vCPUs (AMD EPYC).", "Together these used 46 vCPU-hours."]}}